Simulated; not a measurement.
{"film": "amorphous In–Ga–Zn oxide (In:Ga:Zn = 4:1:1)", "defect": "none", "method": "Plane-wave PAW DFT in VASP 6.6.1, with the potentials In_d, Ga_d_GW, Zn, O and H, at 450 eV, in a periodic amorphous cell of about 72 metal atoms, made self-consistent at the one k-point (¼, ¼, ¼). Each run begins with a rough one in PBEsol, which in a charged cell gives a BRMIX warning, as it starts from neutral atoms. Every run is a single point at a structure that r²SCAN relaxed in our DFT code, in a cell that a learned potential had quenched. r²SCAN and LAK are meta-GGAs, and HSE06 is a screened hybrid. A shift is a core electron's binding energy, as XPS sees it, less its element's mean in the perfect cell. An initial-state shift has no hole, and is that of the depth of r²SCAN's 1s level, for the metals too. A shift with the hole comes from the cost in total energy of taking an electron from one atom's O 1s, In 3d, Ga 2p or Zn 2p shell and out of the cell, while the valence electrons relax, without spin, and the atoms and the other core electrons are held. That cost less the 1s level's depth is set against its mean over eight O, or two atoms of that metal, drawn at random from the perfect cell, and the difference is added to the initial-state shift. So a cell's drawn atoms of one element have the same mean shift in every method, and the methods' agreement on the metals is partly by construction. The crystals were relaxed in r²SCAN in VASP, and then run likewise. In, Ga and Zn count as bonded to O within 2.65, 2.35 and 2.5 Å, and to H within 2.45, 2.2 and 2.25, and H to O within 1.3.", "film's_making": "The film is modelled by 7 cubic, periodic and stoichiometric cells of 174 atoms, with no surface and no hydrogen of their own. A learned potential cooled each from a melt, at 10 K/ps from 1,900 to 700 K, at no pressure. 1 more of this film's cells was dropped for beginning to crystallise. r²SCAN relaxed the cells to zero pressure, though a cube keeps a shear stress of about 1 GPa, and aged them: it put a vacancy (neutral, and +2) or a proton at each O, or a hydride beside each metal atom, relaxed, undid that and relaxed again, and kept any form that was over 0.04 eV lower with no O–O or metal–metal bond. A wider search can still find lower ones. A sputtered or ALD film isn't made so, and its structure may differ.", "known_errors": "An initial-state shift can have the wrong sign beside a defect: in our first 450 or so defects, r²SCAN's hole added 0.4 to 1.0 eV at a hydroxyl, and took 0.3 to 1.0 eV from a metal with trapped electrons, 0.2 ± 0.1 from a hydride's metal and 0.1 ± 0.2 from an O beside a vacancy. Beside a charged defect that was alone, with no free carriers, the shifts would be roughly 0.2 eV higher for each positive charge and lower for each negative one, which can be 100% of them, and that isn't added. The few drawn atoms leave the zero of the shifts with a hole unsure by about 0.04 eV, or 8% of a shift of 0.5 eV. In five defects' cells, a cutoff of 600 eV or four k-points moved r²SCAN's shifts by at most 0.01 eV, or 2% of their mean size. Between gases, such shifts were within about 5% of those of PySCF with all electrons, though each metal had only two or three gases. No larger cell was tried, and no second code has repeated a film.", "lab_check": "Against hydroxyls' measured O 1s shifts in eight crystalline hydroxides and oxyhydroxides, r²SCAN's were 14% (0.16 eV) off on average, mostly too small, which passes our bar of 25%. LAK's and HSE06's were 12% off. In amorphous InGaZnO₄, ZnGa₂O₄ and ZnAl₂O₄, seven separations of O 1s from a metal's line, less the same in that metal's own oxide, were 92% (0.23 eV) off in r²SCAN, which misses that bar, though the sources themselves scatter by 0.1 to 0.3 eV. The shifts of metal–metal bonds in GaSe and InSe had the right sign and were 33% too small, but are too few for a test. No shift at a vacancy or a hydride was checked.", "series": "XPS shifts: perfect cells of amorphous In–Ga–Zn oxide (In:Ga:Zn = 4:1:1)", "cell": {"name": "cell 3", "atoms": "In48 Ga12 Zn12 O102", "side_Å": 13.18, "film's_density_g/cm³": 6.37}, "atoms": [{"line": "In 3d of atom 7", "neighbours": "O at 2.05, 2.09, 2.19, 2.19, 2.20 and 2.26 Å; nearest metal Zn at 3.03 Å", "initial-state_shift_in_r²SCAN_eV": -0.52, "shift_with_the_hole_eV": {"r²SCAN": -0.49, "LAK": -0.49, "HSE06": -0.5}}, {"line": "In 3d of atom 23", "neighbours": "O at 2.10, 2.12, 2.17, 2.18, 2.18 and 2.35 Å; nearest metal In at 3.03 Å", "initial-state_shift_in_r²SCAN_eV": -0.09, "shift_with_the_hole_eV": {"r²SCAN": -0.11, "LAK": -0.11, "HSE06": -0.11}}, {"line": "Ga 2p of atom 50", "neighbours": "O at 1.87, 1.92, 1.93, 1.93 and 2.00 Å; nearest metal In at 2.96 Å", "initial-state_shift_in_r²SCAN_eV": -0.08, "shift_with_the_hole_eV": {"r²SCAN": -0.07, "LAK": -0.09, "HSE06": -0.07}}, {"line": "Ga 2p of atom 52", "neighbours": "O at 1.90, 1.96, 1.98, 2.05, 2.09 and 2.11 Å; nearest metal In at 3.01 Å", "initial-state_shift_in_r²SCAN_eV": -0.09, "shift_with_the_hole_eV": {"r²SCAN": -0.1, "LAK": -0.08, "HSE06": -0.1}}, {"line": "Zn 2p of atom 61", "neighbours": "O at 1.89, 2.06, 2.10, 2.16 and 2.18 Å; nearest metal In at 2.96 Å", "initial-state_shift_in_r²SCAN_eV": -0.21, "shift_with_the_hole_eV": {"r²SCAN": -0.19, "LAK": -0.2, "HSE06": -0.2}}, {"line": "Zn 2p of atom 69", "neighbours": "O at 2.00, 2.01, 2.07, 2.11 and 2.16 Å; nearest metal In at 2.81 Å", "initial-state_shift_in_r²SCAN_eV": 0.07, "shift_with_the_hole_eV": {"r²SCAN": 0.05, "LAK": 0.06, "HSE06": 0.05}}, {"line": "O 1s of atom 95", "neighbours_(and_how_many_O_each_metal_has)": "Ga at 1.88 Å (4 O), In at 2.22 Å (6 O), Zn at 2.28 Å (5 O), In at 2.35 Å (6 O)", "initial-state_shift_in_r²SCAN_eV": 0.09, "shift_with_the_hole_eV": {"r²SCAN": 0.03, "LAK": 0.02, "HSE06": 0.02}}, {"line": "O 1s of atom 105", "neighbours_(and_how_many_O_each_metal_has)": "Ga at 1.82 Å (4 O), In at 2.11 Å (6 O), In at 2.34 Å (6 O)", "initial-state_shift_in_r²SCAN_eV": -0.23, "shift_with_the_hole_eV": {"r²SCAN": -0.18, "LAK": -0.15, "HSE06": -0.2}}, {"line": "O 1s of atom 118", "neighbours_(and_how_many_O_each_metal_has)": "Ga at 1.90 Å (5 O), In at 2.01 Å (5 O), In at 2.07 Å (6 O)", "initial-state_shift_in_r²SCAN_eV": 0.07, "shift_with_the_hole_eV": {"r²SCAN": 0.2, "LAK": 0.2, "HSE06": 0.21}}, {"line": "O 1s of atom 147", "neighbours_(and_how_many_O_each_metal_has)": "Ga at 1.83 Å (5 O), In at 2.09 Å (6 O), In at 2.18 Å (5 O)", "initial-state_shift_in_r²SCAN_eV": -0.47, "shift_with_the_hole_eV": {"r²SCAN": -0.28, "LAK": -0.27, "HSE06": -0.29}}, {"line": "O 1s of atom 152", "neighbours_(and_how_many_O_each_metal_has)": "Zn at 2.08 Å (4 O), In at 2.09 Å (6 O), In at 2.11 Å (5 O), In at 2.21 Å (6 O)", "initial-state_shift_in_r²SCAN_eV": 0.14, "shift_with_the_hole_eV": {"r²SCAN": 0.14, "LAK": 0.12, "HSE06": 0.15}}, {"line": "O 1s of atom 158", "neighbours_(and_how_many_O_each_metal_has)": "In at 2.16 Å (6 O), In at 2.17 Å (6 O), In at 2.25 Å (5 O), In at 2.45 Å (6 O)", "initial-state_shift_in_r²SCAN_eV": 0.08, "shift_with_the_hole_eV": {"r²SCAN": -0.17, "LAK": -0.17, "HSE06": -0.17}}, {"line": "O 1s of atom 169", "neighbours_(and_how_many_O_each_metal_has)": "In at 2.05 Å (5 O), In at 2.11 Å (6 O), Zn at 2.16 Å (5 O), In at 2.19 Å (6 O)", "initial-state_shift_in_r²SCAN_eV": 0.16, "shift_with_the_hole_eV": {"r²SCAN": 0.14, "LAK": 0.12, "HSE06": 0.16}}, {"line": "O 1s of atom 173", "neighbours_(and_how_many_O_each_metal_has)": "Ga at 1.89 Å (4 O), Zn at 2.08 Å (4 O), In at 2.14 Å (6 O), In at 2.40 Å (6 O)", "initial-state_shift_in_r²SCAN_eV": 0.9, "shift_with_the_hole_eV": {"r²SCAN": 0.86, "LAK": 0.89, "HSE06": 0.88}}], "initial-state_shifts_of_all_its_atoms_in_r²SCAN_eV": {"In": {"atoms": 48, "standard_deviation": 0.24, "least": -0.52, "most": 0.55, "mean_by_neighbours,_where_three_or_more_have_them": {"the 17 with 5 O": 0.04, "the 29 with 6 O": -0.05}}, "Ga": {"atoms": 12, "standard_deviation": 0.13, "least": -0.19, "most": 0.25, "mean_by_neighbours,_where_three_or_more_have_them": {"the 7 with 4 O": 0.01, "the 4 with 5 O": 0.01}}, "Zn": {"atoms": 12, "standard_deviation": 0.17, "least": -0.26, "most": 0.26, "mean_by_neighbours,_where_three_or_more_have_them": {"the 9 with 4 O": 0.01, "the 3 with 5 O": -0.03}}, "O": {"atoms": 102, "standard_deviation": 0.31, "least": -0.69, "most": 0.9, "mean_by_neighbours,_where_three_or_more_have_them": {"the 16 with In2Ga": -0.08, "the 4 with In2Ga2": 0.24, "the 7 with In2GaZn": 0.28, "the 3 with In2Zn2": -0.04, "the 12 with In3": -0.36, "the 14 with In3Ga": 0.01, "the 22 with In3Zn": 0.12, "the 13 with In4": -0.09, "the 3 with InGaZn2": 0.43}}}, "mean_binding_energy_of_O_1s_less_a_metal_line's,_less_the_same_in_its_crystalline_oxide_eV": {"In 3d, against In₂O₃": {"r²SCAN": -0.09, "LAK": -0.07, "HSE06": -0.09}, "Ga 2p, against β-Ga₂O₃": {"r²SCAN": -0.42, "LAK": -0.42, "HSE06": -0.4}, "Zn 2p, against ZnO": {"r²SCAN": -0.69, "LAK": -0.7, "HSE06": -0.63}}, "mean_seconds_for_one_hole_on_16_vCPUs,_with_the_last_two_starting_from_r²SCAN's_orbitals": {"the start in PBEsol": 258, "r²SCAN": 415, "LAK": 550, "HSE06": 2549}, "run_times": ["r²SCAN ground state, with core levels and field gradients, in VASP (174 atoms): 561 s on 16 vCPUs (AMD EPYC).", "single points with a core hole in r²SCAN, then LAK, then HSE06, in VASP, 14 runs (174 atoms): 1,669 to 4,683 s each on 16 vCPUs (AMD EPYC, Intel Xeon).", "LAK ground state, with core levels and field gradients, in VASP (174 atoms): 641 s on 16 vCPUs (Intel Xeon).", "HSE06 ground state, with core levels and field gradients, in VASP (174 atoms): 2,611 s on 16 vCPUs (AMD EPYC)."]}